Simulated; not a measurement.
{"formula": "ErMn2Si2", "space_group": "I4/mmm", "property": "surface energy and work function", "of": {"face": "(0 0 1)", "termination": "half a plane of Er, with Si at 1.22 Å beneath it as cut"}, "method": {"name": "r²SCAN on a slab", "program": "our DFT code", "known_error": "In our r²SCAN tests on four faces of Fe and Ni, work functions were 0.25 to 1.0 eV too low, and Fe's mean surface energy matched measurement; other magnets' are untested."}, "notes": ["The slab was started in the crystal's magnetic order, and no other was tried at the face.", "The surface stress is rough: in our test on one face of a metal, it went from 0.8 to 1.9 N/m with the mesh and the thickness.", "The moments are sizes, for each element's outermost atoms, however deep those lie. Each is within a sphere whose radius is about 0.4 of its atom's shortest bond, so a change in that bond at the face changes the value by that alone.", "The cut leaves half of one plane on each side, and a face that ends in a whole plane can have very different values.", "The cut breaks 26.9 Er–Mn (3.24 Å), 26.9 Er–Si (2.99 Å) and 6.7 Si–Si (2.43 Å) bonds per nm², for the two new faces together.", "The slab is bare and stoichiometric. A learned potential (PET-OMat) chose its cut and starting positions, from which r²SCAN relaxed it. A reconstruction may have been missed, and no other thickness was tried.", "The remaining notes are on the crystal's structure and ground state.", "Er is calculated as trivalent, with its 4f electrons held in the core, so their moment and levels are left out. Its PAW file is pslibrary's, regenerated with an added f projector that was set by agreement with VASP.", "r²SCAN can give a metal moments that are too large, or that the real one lacks, and can choose the wrong order."], "values": {"surface_energy_J_per_m2": 2.04, "work_function_eV": 3.03, "tensile_surface_stress_averaged_over_directions_N_per_m": 0.5, "outer_atoms_move_out_from_slab_middle_A": {"Er": -0.28}, "moment_within_spheres_of_topmost_atoms_μB": {"Mn": 2.58}, "their_moment_within_spheres_in_the_crystal_μB": {"Mn": 2.35}}, "structure": {"cell": {"a": 3.855, "c": 10.426}, "sites": [["Er", "2a", 0, 0, 0], ["Mn", "4d", 0, 0.5, 0.25], ["Si", "4e", 0, 0, 0.3832]], "relaxed_in": "r²SCAN", "starting_structure": "a calculated one from the Materials Project", "slab": {"atoms": 20, "thickness_A": 10.4, "surface_cell": {"a": 3.85, "b": 7.71, "gamma": 90.0}}}, "ground_state": {"method": "r²SCAN", "program": "our DFT code", "energy_above_hull_meV_per_atom": 0, "magnetic_order_without_4f_moments": "antiferromagnetic"}, "notes_on_the_results": {"notes": ["Another cut of this face gives 1.99 J/m², as the mean of its two sides."]}, "run_times": {"this_property": ["The learned potential PET-OMat, first guess at the structure, which DFT may not use (10 atoms): 7 s on 4 vCPUs (Intel Xeon).", "The learned potential PET-OMat, screening and relaxations of candidate slabs, 3 runs (at most 96 atoms): from 35 s (1 face) to 2.5 min (13 faces) on 16 vCPUs (AMD EPYC), summing to 4.1 min.", "Our DFT code, r²SCAN relaxation in a fixed cell, 2 runs (spin-polarised, cell with vacuum, 5 steps): 48 s (10 atoms, 100 k-points) and 4.0 min (20 atoms, 50 k-points) on 4 vCPUs (Intel Xeon).", "Our DFT code, r²SCAN relaxation in a fixed cell, 2 runs (30 atoms, 40 k-points, spin-polarised, cell with vacuum, 5 steps): 1.7 to 2.9 min each on 16 vCPUs.", "Our DFT code, r²SCAN relaxation in a fixed cell (40 atoms, 30 k-points, spin-polarised, cell with vacuum, 5 steps): 7 s on one H100 GPU.", "Our DFT code, r²SCAN single point, 5 runs (spin-polarised): from 52 s (10 atoms, 1,575 k-points) to 6.0 min (20 atoms, 120 k-points, cell with vacuum) on 4 vCPUs (Intel Xeon), summing to 14 min.", "Our DFT code, r²SCAN single point, 4 runs (spin-polarised): from 46 s (10 atoms, 1,350 k-points) to 2.5 min (30 atoms, 75 k-points, cell with vacuum) on 16 vCPUs (Intel Xeon), summing to 6.5 min.", "Together these used 5.4 vCPU-hours and 7 s of an H100.", "These runs were for 5 cuts of its faces together."]}}